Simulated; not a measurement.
{"formula": "ScPt2Cu", "space_group": "I4/mmm", "property": "plasma frequency and Fermi velocity", "method": {"name": "r²SCAN", "program": "The DFT code and BoltzTraP2 26.3.1", "known_error": "In our tests on 28 metals, its plasma frequencies missed the measured ones by 13% in the median and were mostly too high, most of all in the magnets Fe and FeSn, at 1.7 and 2.6 times the measured."}, "notes": ["BoltzTraP2 interpolated the bands from 301 irreducible k-points. The sums over the Fermi surface are at 300 K, without spin–orbit coupling. The plasma frequency is Drude's, unscreened. All electrons are taken to have one mean free path λ, which isn't calculated. Correlations that make electrons heavier are left out."], "values": {"plasma_frequency_eV": 5.19, "rms_fermi_velocity_1e5_m_per_s": 6.94, "resistivity_times_mean_free_path_1e-16_ohm_m2": 13.2, "lowest_plasma_frequency_eV": 4.97, "highest_plasma_frequency_eV": 5.6, "resistivity_times_mean_free_path_along_best_axis_1e-16_ohm_m2": 11.2, "resistivity_times_mean_free_path_along_worst_axis_1e-16_ohm_m2": 14.5}, "structure": {"cell": {"a": 4.029, "c": 7.509}, "sites": [["Sc", "2a", 0, 0, 0], ["Pt", "4d", 0, 0.5, 0.25], ["Cu", "2b", 0, 0, 0.5]], "relaxed_in": "r²SCAN", "starting_structure": "a calculated one from the Alexandria database"}, "ground_state": {"method": "r²SCAN", "program": "dft", "energy_above_hull_meV_per_atom": 38, "magnetic_order": "none"}, "notes_on_the_results": {"notes": ["The plasma frequency is 4.97 eV in the ab plane and 5.60 along c, with a root mean square of 5.19. On their own k-mesh, these sums have 0.33 states per eV and atom at the Fermi level.", "The resistivity times λ is 14.5 × 10⁻¹⁶ Ω m² in the ab plane and 11.2 along c, with a harmonic mean of 13.2.", "The remaining notes are on the crystal's structure and ground state.", "The crystal lies 38 meV per atom above another structure of this formula, one from OQMD in space group P4/mmm."]}, "run_times": {"this_property": ["r²SCAN single point with band energies, 3 runs (4 atoms, 800 k-points): from 9 s (bands at 114 k-points) to 13 s (bands at 320 k-points) on 4 vCPUs (AMD EPYC), summing to 32 s.", "BoltzTraP2, band interpolation and Boltzmann transport, 2 runs (4 atoms, 3 bands): 8 s (114 irreducible k-points) and 8 s (301 irreducible k-points) on 4 vCPUs (Intel Xeon).", "Together these used 3.2 vCPU-minutes."]}}